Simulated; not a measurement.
{"formula": "C6H8CdCl2N2", "space_group": "P2_1/m", "property": "relaxed structure and formation energy", "method": {"name": "r²SCAN+rVV10", "program": "dft", "known_error": "On molecular and organic crystals with hydrogen in our tests, none with a Hubbard U, it put 14 formation energies 0.1 eV per atom below their measured enthalpies, and made volumes 5% too small, on average. Its competing phases and elements may have used one too. Put on one zero, their energies agreed within 0.13 meV per atom in nine of ten, but about one magnetic run in fifty ended in another state."}, "notes": ["A learned potential took the relaxation's first steps, and DFT finished it. No distortion of lower symmetry was looked for, except any that an order of spins or orbitals brings, so the crystal may be unstable against one.", "The hull is built from a list of measured and predicted phases of these elements, in the same method. Most of those were relaxed by a learned potential and then loosely by DFT, which in a few left the potential's cell as it was.", "The formation energy leaves out zero-point energy, which matters with so much hydrogen, and in our tests those of compounds rich in N–H bonds lay 0.06 to 0.19 eV per atom below their measured enthalpies.", "An organic compound can lie far above the hull and still keep, since its bonds change only over high barriers.", "The groups are judged by their atoms' distances, and leave out bonds to metals.", "A label such as H1 counts that element's sites, in the structure's order.", "The formation energy is relative to N₂ molecules, H₂ molecules, hcp Cd, graphite and Cl₂ molecules.", "Our list of phases has no other structure of this formula, so none was compared.", "The gap in r²SCAN+rVV10 is typically 20 to 30% too narrow, by our tests."], "values": {"formation_energy_eV_per_atom": -0.324, "energy_above_hull_meV_per_atom": 137, "cohesive_energy_eV_per_atom": 4.46, "band_gap_eV": 3.44, "gap_is_direct": false, "least_direct_gap_eV": 3.56, "density_g_per_cm3": 2.24, "volume_Å3_per_atom": 11.38, "magnetic_order": "none", "covalent_groups_of_non_metals_per_formula_unit": {"C6H8N2": 1}, "dimensions_of_bonding": 1, "is_polar": false, "nearest_neighbours_Å": {"N–H": 1.02, "H–C": 1.08, "C–C": 1.39, "H–Cl": 2.34, "N–Cd": 2.38, "Cd–Cl": 2.62}, "neighbours": {"N": "2 H at 1.02 Å (107° apart), 1 C at 1.42 Å and 1 Cd at 2.38 Å (C–N–Cd 115°)", "H1 and H2": "1 C at 1.08 Å", "H3": "1 N at 1.02 Å", "H4": "1 N at 1.02 Å, facing 1 Cl at 2.34 Å (N–H···Cl 172°)", "Cd": "2 N at 2.38 Å and 4 Cl (2 at 2.62 and 2 at 2.65 Å) [CdN₂Cl₄ octahedron, angles 86 to 94°]", "C1 and C2": "1 H at 1.08 Å and 2 C at 1.39 Å (C–C–C 120 to 121°)", "C3": "2 C at 1.39 and 1.40 Å and 1 N at 1.42 Å", "Cl1": "2 Cd at 2.62 Å (92° apart)", "Cl2": "2 H at 2.34 Å (bonded to other atoms) and 2 Cd at 2.65 Å (Cd–Cl–Cd 90°)"}, "shortest_distances_of_other_pairs_Å": {"Cd–Cd": 3.76}, "lowest_mixture_of_other_formulas": [{"formula": "Cd(NH3)2Cl2", "space_group": "C2/m", "share_of_atoms": 0.579, "formation_energy_eV_per_atom": -0.738, "structure_is_from": "the Materials Project"}, {"formula": "C", "share_of_atoms": 0.289}, {"formula": "CH4", "space_group": "I-43m", "share_of_atoms": 0.132, "formation_energy_eV_per_atom": -0.258, "structure_is_from": "the Materials Project"}], "energy_above_that_mixture_meV_per_atom": 137}, "measured": ["Measured at an unlisted temperature: a = 6.123 Å, b = 7.547 Å, c = 10.108 Å and β = 105.23° (Liang and Qu, Acta Crystallographica E, 2008; COD 2219519). The relaxed volume is 4.1% smaller. In the measured cell, the relaxed fractional coordinates put every atom but H within 0.11 Å of its measured place, and every H within 0.25 Å. A measured place of H is often rough, above all where it was found with X-rays, which hardly see H and put it too near the atom that it is bonded to.", "Measured: volume 11.86 Å³/atom (293 K, diffraction)."], "structure": {"cell": {"a": 6.062, "b": 7.517, "c": 9.954, "beta": 107.63}, "sites": [["N", "4f", 0.3421, 0.0587, 0.1892], ["H", "4f", 0.1741, 0.0848, 0.6068], ["H", "4f", 0.2546, 0.5779, 0.4105], ["H", "4f", 0.4015, 0.5655, 0.2211], ["H", "4f", 0.459, 0.1149, 0.1467], ["Cd", "2a", 0, 0, 0], ["C", "4f", 0.2119, 0.1576, 0.5224], ["C", "4f", 0.2573, 0.0663, 0.4125], ["C", "4f", 0.3074, 0.1568, 0.3034], ["Cl", "2e", 0.1135, 0.25, 0.8499], ["Cl", "2e", 0.7607, 0.25, 0.0827]], "relaxed_in": "r²SCAN+rVV10", "before_relaxation": {"source": "a measured one from the Crystallography Open Database", "space_group": "P2_1/m", "cell": {"a": 6.123, "b": 7.547, "c": 10.108, "beta": 105.23}, "sites": [["N", "4f", 0.3292, 0.0596, 0.1798], ["H", "4f", 0.1913, 0.0971, 0.5893], ["H", "4f", 0.253, 0.5555, 0.4056], ["H", "4f", 0.3687, 0.5546, 0.2042], ["H", "4f", 0.4341, 0.108, 0.1439], ["Cd", "2a", 0, 0, 0], ["C", "4f", 0.2174, 0.1588, 0.5153], ["C", "4f", 0.2561, 0.0677, 0.4058], ["C", "4f", 0.2996, 0.1574, 0.2957], ["Cl", "2e", 0.1214, 0.25, 0.853], ["Cl", "2e", 0.7652, 0.25, 0.0828]]}}, "notes_on_the_results": {"notes": ["Through its 2 N and 4 Cl, Cd shares edges with 2 Cd. That count leaves out C.", "The strongest bonds, judged by their lengths, form chains, and the shortest contact between those is H–Cl at 2.34 Å. Between atoms other than H it is C–C at 3.10 Å.", "The relaxed crystal is itself among the listed phases, and the Materials Project or the COD lists a sample in its space group.", "No moments survive from a start with parallel spins.", "The band gap is indirect, from the zone-boundary point k = (0, 0, 0.5) to Γ. The least direct gap lies at a point near k = (0.03, 0, −0.16). Here k is in the reciprocal axes of the conventional cell."]}, "run_times": {"relaxation_and_ground_state": ["The learned potential PET-MAD, first guess at the structure, which DFT may not use (38 atoms): 19 s on 4 vCPUs (AMD EPYC).", "r²SCAN+rVV10 single point (38 atoms, 24 k-points, spin-polarised): 15 s on 16 vCPUs (AMD EPYC).", "r²SCAN+rVV10 relaxation, 2 runs (38 atoms): 15 s (90 k-points, 2 steps) and 18 s (24 k-points, 10 steps) on 16 vCPUs (AMD EPYC).", "r²SCAN+rVV10 single point with band energies, 3 runs (38 atoms, 24 k-points): from 8 s (bands at 23 k-points) to 15 s (bands at 85 k-points) on 16 vCPUs (AMD EPYC), summing to 35 s.", "Together these used 23 vCPU-minutes."]}}